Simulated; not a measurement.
{"series": "Reduction of V(V) with n × fluoride, at a net charge of 0, to V(IV), with no proton", "what_changes": "the number of ligands, n", "about": "These values are gathered from the members' own records, and the series may have further members that aren't given here. A pair of members is compared in the methods that have both. The methods disagree on it if two put it in opposite orders, each by more than any stated margin, and it's otherwise too close to tell if one is within that margin. Signs are counted likewise. A percentage is null where the mean size is within the margin. Agreement between methods doesn't show that they're right.", "quantities": [{"quantity": "standard potential against the hydrogen electrode, in V, with 12 outer waters", "methods_and_checks": ["Single points in def2-TZVPD and SMD water, with any CCSD(T) in a local approximation (DLPNO) and near its basis limit, on B3LYP-D4's structures and vibrations of the lowest forms that a learned potential proposed, at 25 °C. Any CCSD(T) has ωB97M-V's outer waters. All methods share their arrangements, which scatter by about 6 kJ/mol a solute, so small differences between members may be chance. Against 76 potentials that were measured, or follow from measured constants, ωB97M-V's values with 12 outer waters were 0.20 V off on average (34% of their mean size), with a mean error of +0.12. The other methods' average misses were: PBE0-D3(BJ) 0.19, r²SCAN-D4 0.31, CCSD(T) 0.08 (on 12). Between like-charged cases that differ only in the ion or the ligand, the 104 changes were off by 35% of their measured mean size, and 96% of the 83 of 0.2 V or more had the right sign. Within one oxidation state, the 46 changes were off by 14% of their measured mean size, and 100% of the 35 of 0.2 V or more had the right sign. The check of ωB97M-V, whose marks were 0.3 V, 50% and 85%, was passed."], "members": [{"member": "n = 1", "note": "[VOF(OH)₂] + H₂O + e⁻ ⇌ [VOF(OH)₂(H₂O)]⁻. Its record lists a doubt.", "ωB97M-V": 0.79, "PBE0-D3(BJ)": 0.58, "r²SCAN-D4": 0.11}, {"member": "n = 2", "note": "[VOF₂(OH)(H₂O)₂] + e⁻ ⇌ [VOF₂(OH)(H₂O)]⁻ + H₂O. Its record lists a doubt.", "ωB97M-V": 1.1, "PBE0-D3(BJ)": 1.13, "r²SCAN-D4": 0.5}, {"member": "n = 3", "note": "[VOF₃(H₂O)₂] + e⁻ ⇌ [VOF₃(H₂O)]⁻ + H₂O.", "ωB97M-V": 1.26, "PBE0-D3(BJ)": 1.21, "r²SCAN-D4": 0.57}], "agreement": {"margin": 0.05, "all methods": {"on_each_member's_sign": {"agree": 3, "disagree": 0}, "on_each_pair's_order": {"agree": 3, "disagree": 0}}, "PBE0-D3(BJ) against ωB97M-V": {"on_each_member's_sign": {"agree": 3, "disagree": 0}, "on_each_pair's_order": {"agree": 3, "disagree": 0}, "mean_difference": -0.0767, "mean_absolute_difference_as_percent_of_the_mean_size": 9.2, "mean_absolute_difference_in_changes_between_members_as_percent_of_their_mean_size": 51.1}, "r²SCAN-D4 against ωB97M-V": {"on_each_member's_sign": {"agree": 3, "disagree": 0}, "on_each_pair's_order": {"agree": 3, "disagree": 0}, "mean_difference": -0.657, "mean_absolute_difference_as_percent_of_the_mean_size": 62.5, "mean_absolute_difference_in_changes_between_members_as_percent_of_their_mean_size": 19.1}}}, {"quantity": "standard potential against the hydrogen electrode, in V, with no outer waters", "methods_and_checks": ["Single points in def2-TZVPD and SMD water, with any CCSD(T) in a local approximation (DLPNO) and near its basis limit, on B3LYP-D4's structures and vibrations of the lowest forms that a learned potential proposed, at 25 °C. Each species' form was chosen by ωB97M-V, allowing for outer waters, and so needn't be its lowest without them, or in another method. Against 76 potentials that were measured, or follow from measured constants, ωB97M-V's values with no outer waters were 0.47 V off on average (83% of their mean size), with a mean error of +0.43. The other methods' average misses were: PBE0-D3(BJ) 0.36, r²SCAN-D4 0.27, LC-ωPBE-D3(BJ) 0.44, CCSD(T) 0.29 (on 12). Between like-charged cases that differ only in the ion or the ligand, the 104 changes were off by 29% of their measured mean size, and 99% of the 83 of 0.2 V or more had the right sign. Within one oxidation state, the 46 changes were off by 18% of their measured mean size, and 100% of the 35 of 0.2 V or more had the right sign. The check of ωB97M-V, whose marks were 0.3 V, 50% and 85%, was missed."], "members": [{"member": "n = 1", "note": "[VOF(OH)₂] + H₂O + e⁻ ⇌ [VOF(OH)₂(H₂O)]⁻. Its record lists a doubt.", "ωB97M-V": 0.56, "PBE0-D3(BJ)": 0.21, "r²SCAN-D4": -0.21, "LC-ωPBE-D3(BJ)": 0.33}, {"member": "n = 2", "note": "[VOF₂(OH)(H₂O)₂] + e⁻ ⇌ [VOF₂(OH)(H₂O)]⁻ + H₂O. Its record lists a doubt.", "ωB97M-V": 1.02, "PBE0-D3(BJ)": 0.75, "r²SCAN-D4": 0.14, "LC-ωPBE-D3(BJ)": 0.89}, {"member": "n = 3", "note": "[VOF₃(H₂O)₂] + e⁻ ⇌ [VOF₃(H₂O)]⁻ + H₂O.", "ωB97M-V": 1.29, "PBE0-D3(BJ)": 1.02, "r²SCAN-D4": 0.4, "LC-ωPBE-D3(BJ)": 1.15}, {"member": "n = 4", "note": "[VOF₃(HF)(H₂O)] + e⁻ ⇌ [VF₄(OH)(H₂O)]⁻.", "ωB97M-V": 1.42, "PBE0-D3(BJ)": 1.15, "r²SCAN-D4": 0.7, "LC-ωPBE-D3(BJ)": 1.21}, {"member": "n = 5", "note": "[VF₅(H₂O)] + e⁻ ⇌ [VF₅(H₂O)]⁻.", "ωB97M-V": 2.61, "PBE0-D3(BJ)": 2.2, "r²SCAN-D4": 1.43, "LC-ωPBE-D3(BJ)": 2.43}], "agreement": {"margin": 0.05, "all methods": {"on_each_member's_sign": {"agree": 4, "disagree": 1}, "on_each_pair's_order": {"agree": 10, "disagree": 0}}, "PBE0-D3(BJ) against ωB97M-V": {"on_each_member's_sign": {"agree": 5, "disagree": 0}, "on_each_pair's_order": {"agree": 10, "disagree": 0}, "mean_difference": -0.314, "mean_absolute_difference_as_percent_of_the_mean_size": 22.8, "mean_absolute_difference_in_changes_between_members_as_percent_of_their_mean_size": 8.0}, "r²SCAN-D4 against ωB97M-V": {"on_each_member's_sign": {"agree": 4, "disagree": 1}, "on_each_pair's_order": {"agree": 10, "disagree": 0}, "mean_difference": -0.888, "mean_absolute_difference_as_percent_of_the_mean_size": 64.3, "mean_absolute_difference_in_changes_between_members_as_percent_of_their_mean_size": 23.1}, "LC-ωPBE-D3(BJ) against ωB97M-V": {"on_each_member's_sign": {"agree": 5, "disagree": 0}, "on_each_pair's_order": {"agree": 10, "disagree": 0}, "mean_difference": -0.178, "mean_absolute_difference_as_percent_of_the_mean_size": 12.9, "mean_absolute_difference_in_changes_between_members_as_percent_of_their_mean_size": 6.0}}}]}